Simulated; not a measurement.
{"title": "First ligand exchange, on hydroxylated wurtzite ZnO(10-10), with 3.0 terminal OH, 3.0 bridging OH and 3.0 H₂O per nm²: BCl₃ binds at O–H and loses Cl as HCl", "sort": "first ligand exchange", "process": "Steps of this sort occur in a precursor's half-cycle of atomic layer deposition. These molecules and this surface are one of many combinations that were calculated for comparison, and need not be a working process.", "equation": "O–H* + BCl₃ → O–BCl₂* + HCl", "notation": "A star marks what is bound to the surface.", "surface": "hydroxylated wurtzite ZnO(10-10), with 3.0 terminal OH, 3.0 bridging OH and 3.0 H₂O per nm²", "molecules": ["BCl₃, boron trichloride", "HCl, hydrogen chloride"], "series": [{"series": "on several surfaces: BCl₃ binds at X–H and loses Cl as HCl", "what_changes": "the surface", "here": "hydroxylated wurtzite ZnO(10-10), with 3.0 terminal OH, 3.0 bridging OH and 3.0 H₂O per nm²"}, {"series": "on hydroxylated wurtzite ZnO(10-10), with 3.0 terminal OH, 3.0 bridging OH and 3.0 H₂O per nm²: MCl₃ binds at O–H and loses Cl as HCl", "what_changes": "the central atom M", "here": "B"}], "method": {"slab": "The slab was cut from the bulk crystal, with 4 bilayers, of which the lowest 2 are held. Water was partly split on it, at places that were sought with the learned potential PET-MAD and ranked in r²SCAN+rVV10. Its back has the same ending, which is held too. The cell has r²SCAN+rVV10's own lattice constants. For this record DFT relaxed all but the 88 held atoms of the slab's 176 (Zn₆₄H₃₂O₈₀), in a periodic cell of 12.90 by 10.39 Å at 90° (1.34 nm²) that is 30 Å high.", "dft": "Plane-wave PAW DFT in our DFT code, with a cutoff of 540 eV (around which the plane waves fade out), the Γ point alone, Gaussian smearing of 0.01 eV and a dipole correction. Each gas is one molecule in a box, at the same cutoff. Structures were converged on r²SCAN+rVV10's own forces, to 0.03 eV/Å unless a doubt says otherwise, by our optimiser, in which a learned potential only chooses the next point. Each energy is then a single point with a search for lower electronic states, magnetic ones included. The values in HSE06-D3(BJ), rev-vdW-DF2, RPBE and ωB97M-V are such single points on r²SCAN+rVV10's structures, and not those methods' own minima or saddles. RPBE has no dispersion term, so can put a state that dispersion binds, as it does a large adsorbed molecule, far too high.", "search": "Paths were searched with the potential PET-MAD (PET-MAD-S 1.6, learned from r²SCAN without spin), with D3(BJ) added. From 20 choices of reacting atoms it relaxed 213 poses with the bonds half made, tried to climb from 44 of them to saddles, and drove the bonds from 20 other starts, and found 20 paths, repeats included. The choices were of these sorts: at an OH bonded to one Zn, with that group's own hydrogen; at an OH₂ bonded to one Zn, with that group's own hydrogen; at an OH bonded to three Zn, with that group's own hydrogen; at an OH₂ bonded to one Zn, with the proton of a neighbour, an OH bonded to one Zn; at an OH bonded to three Zn, with the proton of a neighbour, an OH bonded to one Zn; at an OH bonded to one Zn, with the proton of a neighbour, an OH bonded to three Zn; at an OH bonded to one Zn, with the proton of a neighbour, an OH₂ bonded to one Zn. A second learned potential made 150 further searches for saddles and relaxed 200 poses of the adsorbed gas. 5 of the lowest paths were then tried in DFT. The record gives one that runs downhill from the gas if there is one, and otherwise the lowest, preferring those without side reactions. Each saddle has a negative curvature in DFT, and was followed down on both sides. A lower path, or another reaction altogether, may exist. Any barrier between the gas and the path's start wasn't searched for in DFT. For the product, DFT also began from a like step's form, with this step's elements put in and relaxed on a learned potential.", "zero_point_terms": "They are harmonic, from the vibrations of 11 atoms at and around the reacting bonds, with all the others held. Each is for r²SCAN+rVV10's own states, and needn't suit a method whose value is between others. ", "warnings": "The optimiser's points go through the program's interface for dynamics, which can warn of a trajectory's energy whenever the search jumps to an unrelated structure. A real change of electronic state at a given structure shows against its single point, and is then listed as a doubt."}, "known_errors": ["This sort of step missed our check against measurements. Against 4 measured apparent activation energies, of silanes with silica's OH and of water with Al–CH₃, with zero-point terms added, r²SCAN+rVV10 was off by 0.27 eV on average (31% of their mean size), and too low in 2. On the same structures the error was 0.26 eV (30%) in HSE06-D3(BJ), 0.28 eV (33%) in rev-vdW-DF2, 0.48 eV (56%) in RPBE. Of 5 differences over 0.3 eV between those cases, r²SCAN+rVV10 had the right sign in 3, and was off by 0.45 eV (55%) on average. One reference was measured in supercritical CO₂, and one is our slope through two measured rates. No barrier of a metal precursor, or on a nitride, was checked. As a rough test of energies, one molecule's ligand exchanges in r²SCAN+rVV10 released this share of a whole cycle's measured heat, which includes the film's condensation: 72% for Al₂O₃.", "In 97 random steps of this kind, searched with one potential, a second search with twice the tries found a path more than 0.1 eV lower, or one with no barrier, in 16, where barriers averaged 0.9 eV. Three slower ones hadn't ended, and neither search can find a mechanism that wasn't among its routes.", "On our structures, mostly of non-metals, VASP's single points repeated 133 of r²SCAN+rVV10's barriers to 0.008 eV on average (1% of their mean size), and 159 reaction energies to 0.012 eV (1%). A finer k-mesh moved such values by under 0.01 eV on average (under 1%), and by 0.17 eV at most.", "Energies are electronic ones, extrapolated to no smearing, with no zero-point, thermal or entropy terms and no spin–orbit coupling. They hold for this slab and coverage, and the slab's size wasn't varied for this case."], "doubts": ["Some of these results are doubtful; see the notes after them."], "reacting_bonds": {"site_and_mechanism": "at an OH₂ bonded to one Zn, with the proton of a neighbour, an OH bonded to one Zn", "bonds_to_form": ["H173–Cl178", "B177–O162"], "bonds_to_break": ["O164–H173"], "bonds_free_to_break_or_stay": ["B177–Cl178"]}, "outcome": "One saddle was found on the path. After that the atoms had to be dragged into the product's bonding, and fell out of it when they were let go, so the path's end is no minimum. The path's end lies 0.52 eV above the saddle, so the whole step needs more than its barrier. The path's largest rise is from the path's start to the products apart.", "values": [{"quantity": "barrier, for a part of the step", "definition": "The energy of the saddle less that of the path's start.", "eV": {"r²SCAN+rVV10": 0.44, "HSE06-D3(BJ)": 0.51, "rev-vdW-DF2": 0.47, "RPBE": 0.45, "ωB97M-V": 0.45}, "agreement": "The slab's 4 methods with dispersion span 0.07 eV, or 16% of r²SCAN+rVV10's value.", "zero_point_term_to_add_eV": {"r²SCAN+rVV10": 0.01}}, {"quantity": "saddle's energy from the gas, for a part of the step", "definition": "The energy of the saddle less that of the reactants apart. It's negative where the saddle lies below the gas's level.", "eV": {"r²SCAN+rVV10": -1.48, "HSE06-D3(BJ)": -1.46, "rev-vdW-DF2": -1.15, "RPBE": -0.15, "ωB97M-V": -1.51}, "agreement": "The slab's 4 methods with dispersion agree on the sign, and span 0.36 eV, or 24% of r²SCAN+rVV10's value. RPBE, without dispersion, has the same sign as r²SCAN+rVV10.", "zero_point_term_to_add_eV": {"r²SCAN+rVV10": 0.02}}, {"quantity": "largest rise", "definition": "Each method's own largest rise from one state to a later one, between the reactants and the products, among the states that it calculated. In r²SCAN+rVV10 it's from the path's start to the products apart.", "eV": {"r²SCAN+rVV10": 1.15, "HSE06-D3(BJ)": 1.17, "rev-vdW-DF2": 0.96, "RPBE": 0.45, "ωB97M-V": 1.13}, "agreement": "The slab's 4 methods with dispersion span 0.21 eV, or 18% of r²SCAN+rVV10's value.", "zero_point_term_to_add_eV": {"r²SCAN+rVV10": -0.12}}, {"quantity": "adsorption energy", "definition": "The energy of the path's start less that of the reactants apart. It's negative where the gas binds. In that state O162–B177 formed already, though none of the step's bonds has parted. The value includes a change of the surface's own, in which H159–O162 parted. Only places near the reacting sites were searched.", "eV": {"r²SCAN+rVV10": -1.92, "HSE06-D3(BJ)": -1.98, "rev-vdW-DF2": -1.63, "RPBE": -0.6, "ωB97M-V": -1.96}, "agreement": "The slab's 4 methods with dispersion agree on the sign, and span 0.35 eV, or 18% of r²SCAN+rVV10's value. RPBE, without dispersion, has the same sign as r²SCAN+rVV10.", "zero_point_term_to_add_eV": {"r²SCAN+rVV10": 0.02}}, {"quantity": "reaction energy", "definition": "The energy of the products apart less that of the reactants apart. It's negative where the step releases energy. The surface after was relaxed from this path's end, and may not be in its lowest form.", "eV": {"r²SCAN+rVV10": -0.77, "HSE06-D3(BJ)": -0.81, "rev-vdW-DF2": -0.67, "RPBE": -0.27, "ωB97M-V": -0.83}, "agreement": "The slab's 4 methods with dispersion agree on the sign, and span 0.16 eV, or 21% of r²SCAN+rVV10's value. RPBE, without dispersion, has the same sign as r²SCAN+rVV10.", "zero_point_term_to_add_eV": {"r²SCAN+rVV10": -0.11}}, {"quantity": "reaction energy to the lowest product found", "definition": "The same equation's energy, to the lowest product found, which DFT relaxed from a form that this or a like step had reached. This case's series take this value. In it O148 is bonded to B177, Zn144, Zn133 and Zn127; O163 is bonded to H171, B177 and Zn140; B177 is bonded to O163, O148, Cl180 and Cl179. It's the lower of the two in r²SCAN+rVV10, but in RPBE the product of the plain reaction energy lies lower.", "eV": {"r²SCAN+rVV10": -1.49, "HSE06-D3(BJ)": -1.5, "rev-vdW-DF2": -1.22, "RPBE": -0.23, "ωB97M-V": -1.64}, "agreement": "The slab's 4 methods with dispersion agree on the sign, and span 0.42 eV, or 28% of r²SCAN+rVV10's value. RPBE, without dispersion, has the same sign as r²SCAN+rVV10."}], "notes": ["Where two minima follow each other on the path, the saddle between them wasn't located. They can differ in conformation or in bonding.", "No rate is given, since the barrier or the vibrations that were calculated don't support one."], "states": {"about": "All of these are r²SCAN+rVV10's, unless a key names another method. An atom's number is its place in the cell, and a bonded neighbour is any atom within about 1.3 times the sum of the covalent radii, which at a saddle can be a mere contact. Energies count from the surface before the step, with any arriving gas far away. An imaginary wavenumber is from DFT's curvature along a direction that the optimiser's model gave, so its size is a lower limit. Stiff vibrations are the harmonic ones above 1300 cm⁻¹, of the atoms around the reacting bonds alone. A slab's gap and edges are those of the whole thin slab at its k-points, surface states and underside included, so they aren't the material's own. Where a molecule has no bound empty level, its LUMO is a state of its box. The dipole is the whole cell's, and is positive where its positive end is on top.", "in_order": [{"state": "the surface before the step", "is": "a minimum", "lengths_Å": {"O164–H173": 0.96}, "stiff_vibrations_per_cm": [1697, 3006, 3071, 3840], "bonded_neighbours_Å": {"O162": "H169 1.00, H159 1.00, Zn141 2.02", "O164": "H173 0.96, Zn149 1.93", "H173": "O164 0.96"}, "bader_charges_e": {"O162": -1.26, "O164": -1.25, "H173": 0.56}, "gap_eV": {"r²SCAN+rVV10": 1.8, "HSE06-D3(BJ)": 3.14}, "band_edges_from_the_vacuum_eV": {"r²SCAN+rVV10": {"highest_filled": -5.87, "lowest_empty": -4.07}, "HSE06-D3(BJ)": {"highest_filled": -6.81, "lowest_empty": -3.67}}, "dipole_e_Å": -0.04}, {"state": "the arriving gas", "is": "a molecule of BCl₃", "lengths_Å": {"B177–Cl178": 1.74}, "bonded_neighbours_Å": {"B177": "Cl178 1.74, Cl179 1.74, Cl180 1.74", "Cl178": "B177 1.74"}, "bader_charges_e": {"B177": 2.12, "Cl178": -0.71}, "homo_lumo_gap_eV": {"r²SCAN+rVV10": 5.6, "HSE06-D3(BJ)": 6.52}}, {"state": "the path's start", "is": "a minimum", "energy_eV": -1.92, "lengths_Å": {"H173–Cl178": 3.38, "B177–O162": 1.42, "O164–H173": 0.96, "B177–Cl178": 1.82}, "stiff_vibrations_per_cm": [1465, 2341, 3366, 3832], "bonded_neighbours_Å": {"O162": "H169 1.04, B177 1.42, Zn141 1.98", "O164": "H173 0.96, Zn149 1.93", "H173": "O164 0.96", "B177": "O162 1.42, Cl178 1.82, Cl179 1.91, Cl180 1.92", "Cl178": "B177 1.82"}, "bader_charges_e": {"O162": -1.48, "O164": -1.25, "H173": 0.59, "B177": 2.17, "Cl178": -0.74, "sum over the atoms from the gas": -0.01}, "gap_eV": {"r²SCAN+rVV10": 1.82, "HSE06-D3(BJ)": 3.16}, "dipole_e_Å": -0.87, "other_bonds_since_the_reactants": "O146–H159 formed, and H159–O162 parted"}, {"state": "the saddle", "is": "a saddle", "energy_eV": -1.48, "lengths_Å": {"H173–Cl178": 2.56, "B177–O162": 1.36, "O164–H173": 0.97, "B177–Cl178": 2.33}, "angles_deg": {"O164–H173–Cl178": 110, "B177–Cl178–H173": 78, "Cl178–B177–O162": 103}, "imaginary_wavenumber_per_cm": 157, "stiff_vibrations_per_cm": [1701, 2453, 3412, 3702], "bonded_neighbours_Å": {"O162": "B177 1.36, Zn141 1.96", "O164": "H173 0.97, H169 1.04, Zn149 2.03", "H173": "O164 0.97", "B177": "O162 1.36, Cl180 1.79, Cl179 1.86, Cl178 2.33", "Cl178": "B177 2.33"}, "bader_charges_e": {"O162": -1.52, "O164": -1.24, "H173": 0.62, "B177": 2.16, "Cl178": -0.69}, "gap_eV": {"r²SCAN+rVV10": 1.78, "HSE06-D3(BJ)": 2.88}, "dipole_e_Å": -0.94, "other_bonds_since_the_reactants": "O146–H159 and O164–H169 formed, and H159–O162 and O162–H169 parted"}, {"state": "intermediate 1", "is": "a minimum", "energy_eV": -1.84, "lengths_Å": {"H173–Cl178": 2.02, "B177–O162": 1.31, "O164–H173": 1.0, "B177–Cl178": 5.28}, "other_bonds_since_the_reactants": "O146–H159 and O164–H169 formed, and H159–O162 and O162–H169 parted"}, {"state": "the path's end", "is": "no minimum, but the point to which the atoms were dragged", "energy_eV": -0.96, "lengths_Å": {"H173–Cl178": 1.28, "B177–O162": 1.31, "O164–H173": 3.13, "B177–Cl178": 5.01}, "other_bonds_since_the_reactants": "O146–H159 and O164–H169 formed, and H159–O162 and O162–H169 parted"}, {"state": "the surface after the step", "is": "a minimum", "lengths_Å": {"B177–O162": 1.3}, "stiff_vibrations_per_cm": [1451, 3219, 3798], "bonded_neighbours_Å": {"O162": "B177 1.30, Zn141 1.97", "O164": "H169 0.96, Zn149 1.91", "B177": "O162 1.30, Cl180 1.78, Cl179 1.80"}, "bader_charges_e": {"O162": -1.52, "O164": -1.22, "B177": 2.21}, "gap_eV": {"r²SCAN+rVV10": 1.81, "HSE06-D3(BJ)": 3.15}, "band_edges_from_the_vacuum_eV": {"r²SCAN+rVV10": {"highest_filled": -6.48, "lowest_empty": -4.67}, "HSE06-D3(BJ)": {"highest_filled": -7.43, "lowest_empty": -4.28}}, "dipole_e_Å": -0.49, "other_bonds_since_the_reactants": "O146–H159 and O164–H169 formed, and H159–O162 and O162–H169 parted"}, {"state": "the leaving gas", "is": "a molecule of HCl", "lengths_Å": {"H173–Cl178": 1.28}, "stiff_vibrations_per_cm": [2974], "bonded_neighbours_Å": {"H173": "Cl178 1.28", "Cl178": "H173 1.28"}, "bader_charges_e": {"H173": 0.29, "Cl178": -0.29}, "homo_lumo_gap_eV": {"r²SCAN+rVV10": 7.77, "HSE06-D3(BJ)": 8.29}}]}, "structures": {"about": "Positions in Å of the reacting groups and the atoms that hold them, with the vacuum along +z. The slab is periodic in its plane, so two bonded atoms may be printed a cell apart. The minima and saddles are r²SCAN+rVV10's.", "the path's start": "Zn141 4.81 7.88 17.75; Zn149 1.57 7.74 17.73; O162 4.22 6.87 19.35; O164 1.75 6.60 19.28; H169 3.19 6.75 19.47; H173 1.25 6.80 20.08; B177 4.99 6.86 20.55; Cl178 3.98 7.06 22.05; Cl179 6.28 8.26 20.40; Cl180 5.93 5.18 20.61", "the saddle": "Zn141 4.81 7.88 17.75; Zn149 1.62 7.70 17.65; O162 4.41 6.83 19.35; O164 1.87 6.60 19.33; H169 2.91 6.63 19.40; H173 1.61 7.10 20.13; B177 4.65 7.54 20.48; Cl178 3.02 9.21 20.37; Cl179 6.19 8.60 20.46; Cl180 4.30 6.80 22.07", "the surface after the step": "Zn141 4.82 7.85 17.72; Zn149 1.61 7.68 17.80; O162 4.77 6.65 19.28; O164 1.65 6.42 19.24; H169 2.47 6.47 19.74; B177 5.43 6.87 20.38; Cl179 6.08 8.49 20.80; Cl180 5.77 5.57 21.56"}, "notes_on_the_results": {"doubts": ["By the path's start, H159–O162 parted too. The equation doesn't show that, and the energies include it.", "By intermediate 1, O162–H169 parted too. The equation doesn't show that, and the energies include it.", "This path's product lies 0.7 eV above the lowest that was found in r²SCAN+rVV10, so the rise to it is this path's alone, and the step's may be far lower."]}, "run_times": ["search for the step's paths with the learned potential PET-MAD and D3(BJ) (180 atoms): 10,570 s on 16 vCPUs (AMD EPYC).", "first guesses at the step's saddles with the learned potential PET-MAD and D3(BJ) (180 atoms): 457 s on 16 vCPUs (AMD EPYC).", "searches for saddles and their ends with a learned potential, and not DFT, 3 runs (180 atoms): 21 to 618 s each on one shared H100.", "turning groups about their bonds, with no energies: 5 s on 4 vCPUs (AMD EPYC).", "relaxations with a learned potential, and not DFT, 2 runs (178 to 180 atoms): 33 to 38 s each on one shared H100.", "checks of the proposed structures with the learned potential PET-MAD and D3(BJ), 2 runs (180 atoms): 47 to 542 s each on 8 vCPUs (AMD EPYC, Intel Xeon).", "r²SCAN+rVV10 relaxation in our DFT code, with the learned potential PET-MAD choosing the steps, 11 runs (176 to 180 atoms): 45 to 143 s each on 16 vCPUs (AMD EPYC, AMD EPYC 9755, Intel Xeon).", "r²SCAN+rVV10 single point in our DFT code, with a search for lower electronic states, 15 runs (176 to 180 atoms): 68 to 231 s each on 16 vCPUs (AMD EPYC, AMD EPYC 9755, Intel Xeon, Intel Xeon 6975P-C).", "r²SCAN+rVV10 relaxation of a molecule in our DFT code, with the learned potential PET-MAD choosing the steps, 2 runs (2 to 4 atoms): 14 to 16 s each on 8 vCPUs (AMD EPYC).", "r²SCAN+rVV10 single point of a molecule in our DFT code, with a search for lower electronic states, 2 runs (2 to 4 atoms): 15 to 18 s each on 8 vCPUs (AMD EPYC).", "r²SCAN+rVV10 search for saddles and their ends in our DFT code, with the learned potential PET-MAD choosing the steps (180 atoms): 8,315 s on 16 vCPUs (Intel Xeon).", "search for the lowest product with the learned potential PET-MAD and D3(BJ) (180 atoms): 881 s on 16 vCPUs (AMD EPYC).", "relaxations with the learned potential PET-MAD and D3(BJ) (178 atoms): 106 s on 16 vCPUs (Intel Xeon).", "rev-vdW-DF2 single point in our DFT code, with a search for lower electronic states, 2 runs (176 to 178 atoms): 78 to 128 s each on 16 vCPUs (AMD EPYC, AMD EPYC 9755).", "RPBE single point in our DFT code, with a search for lower electronic states, 2 runs (176 to 178 atoms): 50 to 99 s each on 16 vCPUs (AMD EPYC 9755, Intel Xeon).", "HSE06-D3(BJ) single point in our DFT code, with a search for lower electronic states, 2 runs (176 to 178 atoms): 19 to 21 s each on one H100.", "ωB97M-V single point in our DFT code, with a search for lower electronic states, 2 runs (176 to 178 atoms): 33 to 55 s each on one H100.", "rev-vdW-DF2 single point of a molecule in our DFT code, with a search for lower electronic states, 2 runs (2 to 4 atoms): 17 to 18 s each on 8 vCPUs (AMD EPYC, Intel Xeon).", "RPBE single point of a molecule in our DFT code, with a search for lower electronic states, 2 runs (2 to 4 atoms): 8 to 11 s each on 8 vCPUs (Intel Xeon).", "HSE06-D3(BJ) single point of a molecule in our DFT code, with a search for lower electronic states, 2 runs (2 to 4 atoms): 21 to 24 s each on 8 vCPUs (Intel Xeon).", "ωB97M-V single point of a molecule in our DFT code, with a search for lower electronic states, 2 runs (2 to 4 atoms): 57 to 67 s each on 8 vCPUs (Intel Xeon).", "rev-vdW-DF2 single points on 3 structures in our DFT code, with a search for lower electronic states (180 atoms): 202 s on 16 vCPUs (AMD EPYC).", "RPBE single points on 3 structures in our DFT code, with a search for lower electronic states (180 atoms): 136 s on 16 vCPUs (AMD EPYC).", "HSE06-D3(BJ) single points on 3 structures in our DFT code, with a search for lower electronic states (180 atoms): 70 s on one H100.", "ωB97M-V single points on 3 structures in our DFT code, with a search for lower electronic states (180 atoms): 126 s on one H100.", "r²SCAN+rVV10 force constants by finite differences in our DFT code, 4 runs (176 to 180 atoms): 352 to 1,564 s each on 16 vCPUs (AMD EPYC, Intel Xeon).", "r²SCAN+rVV10 force constants by finite differences in our DFT code, 2 runs (2 to 4 atoms): 37 to 77 s each on 8 vCPUs (Intel Xeon)."]}